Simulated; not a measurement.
{"formula": "RuS2", "space_group": "Pa-3", "property": "point defect", "of": {"defect": "P on S's site"}, "method": {"name": "r²SCAN supercell at one k-point, searched from several starting structures in PBEsol, corrected for its size, and set against HSE06's band edges", "program": "VASP 6.6.1, with our DFT code for the band edges and the permittivity, and pydefect 0.10.1 for the correction", "known_error": "Twenty-four acceptors' levels were 0.26 eV from measured ones on average, and mostly too deep; formation energies were 0.5 eV off for Schottky and Frenkel pairs, nearly all in halides, and a like calculation of neutral oxygen vacancies was 0.8 eV off."}, "notes": ["Charges from +1 to −1 were calculated, in a supercell of 48 atoms whose images lie 9.8 Å apart. There, at one mean-value k-point, away from Γ, VASP relaxed six defect structures with PBEsol, and then, with r²SCAN, the best at each charge that the defect held. A relaxation stops, often at its first step in the second functional, once it is predicted to gain under 4 meV more in the first or 8 meV in the second, and that gain is counted. One that runs out of steps may have up to 50 meV left. The size correction (after Kumagai and Oba) uses a static permittivity of 17.5.", "This method can miss carriers that trap themselves on low-spin Co in its oxides, so it may miss one on Ru here, and a shallow level may in truth be deep.", "Only the nearest neighbours are listed, so longer bonds may be left out."], "values": {"host_band_gap_eV": 1.73, "stable_charges": [0, -1], "further_charges_may_be_stable": true, "transition_levels": [{"charges": "0/-1", "above_valence_band_eV": 0.06, "below_conduction_band_eV": 1.68, "kind": "shallow acceptor"}], "formation_energy_with_fermi_level_at_valence_band_top_eV": {"0": 1.93, "-1": 1.99}, "formation_energy_with_fermi_level_in_mid_gap_eV": 1.12, "growth_for_these_energies": {"favours_the_defect": "most", "chemical_potentials_from_elements_at_0_K_eV": {"P": -0.38, "S": -0.16}, "in_equilibrium_with": ["solid RuPS from our own calculations"]}}, "structure": {"cell": {"a": 5.632}, "sites": [["Ru", "4a", 0, 0, 0], ["S", "8c", 0.3879, 0.3879, 0.3879]], "relaxed_in": "r²SCAN", "starting_structure": "a measured one from the Crystallography Open Database"}, "ground_state": {"method": "r²SCAN", "program": "our DFT code", "energy_above_hull_meV_per_atom": 0, "magnetic_order": "none"}, "notes_on_the_results": {"notes": ["Aligned by the mean electrostatic potential, HSE06's valence-band top lies 0.64 eV below r²SCAN's, and its conduction-band bottom 0.23 eV above r²SCAN's, whose gap is 0.86 eV with the supercell's settings. Unless it is said below, a deep level stays put while those edges move, so its depth changes by that edge's shift.", "The level (0/−1) is shallow: no deeper state of its hole was found by a search that began in PBEsol, and a hydrogen-like model with a calculated band mass of 1.3 free-electron masses binds it by roughly 0.056 eV.", "At a charge of −1, it has 1 S at 2.16 Å and 3 Ru at 2.37 Å, where S had 1 S at 2.19 Å and 3 Ru at 2.36 Å.", "These further numbers aren't settled. A state at a charge of +1 isn't counted, since a carrier is too loosely held for this method to be trusted on its energy. If it is counted, then by r²SCAN's own states, at +1 and −1, (+1/−1) lies 0.09 eV above the valence-band top. A carrier in a wide orbital is counted from its band edge there, and moves with it from r²SCAN to HSE06. The energy of so spread a hole depends on the cell. At its one k-point, the perfect crystal's highest filled level lies 0.07 eV below the valence-band top.", "The remaining notes are on the crystal's structure and ground state.", "An estimate puts this formula's other structure higher. It rests on a stored DFT result in ABINIT's r²SCAN, shifted by a fit to the scale of our DFT code's r²SCAN. Only the shift depends on a structure that a learned potential relaxed.", "At its size, the gap in r²SCAN is typically 20 to 40% too narrow, by our tests, and can be under half the real one."]}, "run_times": {"this_property": ["Our DFT code, r²SCAN single point (12 atoms, 54 k-points): 6 s on 4 vCPUs (AMD EPYC).", "Our DFT code, HSE06 single point with band energies (12 atoms, 5×5×5 k-mesh, bands at 3 k-points): 54 s on 16 vCPUs (AMD EPYC).", "Our DFT code, r²SCAN single point with band energies (12 atoms, 5×5×5 k-mesh, bands at 4 k-points): 6 s on 4 vCPUs (AMD EPYC).", "Our DFT code, r²SCAN DFPT Γ-point phonons, permittivity and Born charges with their ground state (12 atoms, 128 k-points, further k-points of its own for the field's response): 30 s on 16 vCPUs (AMD EPYC).", "pydefect, finite-size charge corrections, 6 runs: 2 to 3 s each on 4 vCPUs (AMD EPYC), summing to 15 s.", "Its runs, timed or not, include those on the perfect crystal, and any on an element, but not those behind its hull of competing phases."]}}